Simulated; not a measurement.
{"formula": "RbLiOsCl6", "space_group": "P312", "property": "orbital make-up of the electronic states", "method": {"name": "r²SCAN+rVV10, with Löwdin's projections of the states", "program": "our DFT code", "known_error": "In our tests on 61 crystals, our DFT code and VASP agreed within 0.05 eV on a centre and 1 point on a share nine times in ten, but another choice of orbitals often changes a share by 10 to 60% of itself, and typically moves a centre by 0.1 eV, or by 0.3 for an early metal's d and 0.7 for a metal's p."}, "notes": ["Our DFT code projects the states on free atoms' orbitals, made orthogonal by Löwdin's method, and our own script averages over energy, so counts and shares are approximate.", "A shell's centre is the mean energy of the middle 80% of its filled states, over all its element's atoms, and its marks are the means around their 10% and 90% points. Its count includes its share of the bonds, so a formally empty shell has one too.", "Energies are from the valence-band top, and states are counted down to −12 eV, or −17 for Rb 4p and Cl 3p. A shell may have gaps between its marks, so its centre is a mean and needn't be a level. Weight in a distant band can pull a mark far out, and the centre too.", "The shares of the highest filled and the lowest empty state are means over any states that are degenerate with them. Those within 0.3 eV can differ, since a flatter band nearby can outweigh that state.", "The rest of the states lies in shells that aren't named, such as most elements' outer s, or in no orbital, as between the atoms. Most metals' empty p shells aren't projected on, so their neighbours' counts and shares take in part of that weight.", "These states are calculated without spin–orbit coupling, which would split Os 5d and Rb 4p.", "The remaining notes are on the crystal's structure and ground state.", "Without a U, the gap in r²SCAN+rVV10 of a compound with moments on an open d shell can be several times too narrow.", "The magnetic orders were compared without spin–orbit coupling, which is strong on Os, and can change which is lowest.", "r²SCAN+rVV10 can choose the wrong magnetic order, or give one to a crystal that really has none."], "caution": "The crystal's structure or ground state is in some doubt; see the notes after the results.", "values": {"filled_shells": {"Rb 4p": {"electrons_per_atom": 6.0, "centre_eV": -10.37, "lower_mark_eV": -10.4, "upper_mark_eV": -10.3}, "Os 5d": {"electrons_per_atom": 6.0, "centre_eV": -3.61, "lower_mark_eV": -5.6, "upper_mark_eV": -0.3}, "Cl 3p": {"electrons_per_atom": 5.5, "centre_eV": -3.36, "lower_mark_eV": -5.5, "upper_mark_eV": -1.9}}, "shares_within_0.3_eV_of_the_valence_band_top_percent": {"Os 5d": 66, "Cl 3p": 32, "the rest": 3}, "shares_within_0.3_eV_of_the_conduction_band_bottom_percent": {"Os 5d": 70, "Cl 3p": 27, "the rest": 3}, "shares_of_the_highest_filled_state_percent": {"Os 5d": 64, "Cl 3p": 35, "the rest": 1}, "shares_of_the_lowest_empty_state_percent": {"Os 5d": 71, "Cl 3p": 24, "the rest": 4}, "other_spins_edge_below_the_valence_band_top_eV": 0.51, "other_spins_edge_above_the_conduction_band_bottom_eV": 1.9, "top_and_bottom_have_opposite_spins": false}, "structure": {"cell": {"a": 6.305, "c": 7.25}, "sites": [["Rb", "1a", 0, 0, 0], ["Li", "1d", "1/3", "2/3", 0.5], ["Os", "1f", "2/3", "1/3", 0.5], ["Cl", "6l", 0.3756, 0.0208, 0.6871]], "relaxed_in": "r²SCAN+rVV10", "starting_structure": "a calculated one from the Alexandria database"}, "ground_state": {"method": "r²SCAN+rVV10", "program": "our DFT code", "energy_above_hull_meV_per_atom": 61, "magnetic_order": "ferromagnetic", "kind_of_order_is_decided_in_this_method": false}, "notes_on_the_results": {"notes": ["The highest energy at which Rb 4p holds most of the states is −10.30 eV, and the next band begins 4.10 eV above that.", "The remaining notes are on the crystal's structure and ground state.", "The magnetic order is undecided, since the lowest states are too close to rank with confidence.", "By the formula's charges, its Os has four 5d electrons, and in an octahedron spin–orbit coupling usually leaves such an ion with no moment (J = 0). So the real crystal may well have no moments on Os, and no order of them. In our tests K₂OsBr₆ and Ba₂YIrO₆ kept their moments even with the coupling, though both are really non-magnetic (Warzanowski et al., doi:10.1103/PhysRevB.108.125120, 2023; and Hammerath et al., arXiv:1707.06027, 2017)."]}, "run_times": {"this_property": ["Our DFT code, r²SCAN+rVV10 single point with density of states (9 atoms, 144 k-points, 800-point k-mesh for the density of states, spin-polarised): 56 s on 16 vCPUs (Intel Xeon)."]}}